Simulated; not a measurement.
{"series": "on α-cristobalite SiO₂(101) with 4.9 single silanols per nm²: a precursor of Zr binds at O–H and loses NMe₂ as HNMe₂", "what_changes": "the rest of the precursor", "about": "These values are gathered from the members' own records, and the series may have further members that aren't given here. A pair of members is compared in the methods that have both. The methods disagree on it if two put it in opposite orders, each by more than any stated margin, and it's otherwise too close to tell if one is within that margin. Signs are counted likewise. A percentage is null where the mean size is within the margin. Agreement between methods doesn't show that they're right.", "quantities": [{"quantity": "the adsorption energy, in eV", "methods_and_checks": ["Plane-wave PAW DFT on slabs in the DFT code, with no zero-point terms. A learned potential proposed the structures, r²SCAN+rVV10 converged them, and any other method is a single point on those. This sort of step missed our check against measurements. Against 4 measured apparent activation energies, of silanes with silica's OH and of water with Al–CH₃, with zero-point terms added, r²SCAN+rVV10 was off by 0.27 eV on average (31% of their mean size), and too low in 2. On the same structures the error was 0.26 eV (30%) in HSE06-D3(BJ), 0.28 eV (33%) in rev-vdW-DF2, 0.48 eV (56%) in RPBE. Of 5 differences over 0.3 eV between those cases, r²SCAN+rVV10 had the right sign in 3, and was off by 0.45 eV (55%) on average. One reference was measured in supercritical CO₂, and one is our slope through two measured rates. No barrier of a metal precursor, or on a nitride, was checked. As a rough test of energies, one molecule's ligand exchanges in r²SCAN+rVV10 released this share of a whole cycle's measured heat, which includes the film's condensation: 72% for Al₂O₃. RPBE has no dispersion term, so can put a state that dispersion binds, as it does a large adsorbed molecule, far too high. The methods' agreement is therefore also counted without it."], "members": [{"member": "Zr(NMe₂)₄", "r²SCAN+rVV10": -1.12, "HSE06-D3(BJ)": -1.15, "rev-vdW-DF2": -0.97, "RPBE": 0.24, "ωB97M-V": -1.03}, {"member": "ZrCp(NMe₂)₃", "note": "Its own record lists a doubt. Its path starts with one bond already parted, for which no saddle was located. Its barrier is out of a deeper well, in which a bond has already changed.", "r²SCAN+rVV10": -1.15, "HSE06-D3(BJ)": -1.18, "rev-vdW-DF2": -1.01, "RPBE": 0.32, "ωB97M-V": -1.11}], "agreement": {"margin": 0.03, "all methods but RPBE": {"on_each_member's_sign": {"agree": 2, "disagree": 0}, "on_each_pair's_order": {"agree": 0, "disagree": 0, "too_close_to_tell": 1}}, "all methods": {"on_each_member's_sign": {"agree": 0, "disagree": 2}, "on_each_pair's_order": {"agree": 0, "disagree": 1}}, "HSE06-D3(BJ) against r²SCAN+rVV10": {"on_each_member's_sign": {"agree": 2, "disagree": 0}, "on_each_pair's_order": {"agree": 0, "disagree": 0, "too_close_to_tell": 1}, "mean_difference": -0.03, "mean_absolute_difference_as_percent_of_the_mean_size": 2.6, "mean_absolute_difference_in_changes_between_members_as_percent_of_their_mean_size": null}, "rev-vdW-DF2 against r²SCAN+rVV10": {"on_each_member's_sign": {"agree": 2, "disagree": 0}, "on_each_pair's_order": {"agree": 0, "disagree": 0, "too_close_to_tell": 1}, "mean_difference": 0.145, "mean_absolute_difference_as_percent_of_the_mean_size": 12.8, "mean_absolute_difference_in_changes_between_members_as_percent_of_their_mean_size": null}, "ωB97M-V against r²SCAN+rVV10": {"on_each_member's_sign": {"agree": 2, "disagree": 0}, "on_each_pair's_order": {"agree": 0, "disagree": 0, "too_close_to_tell": 1}, "mean_difference": 0.065, "mean_absolute_difference_as_percent_of_the_mean_size": 5.7, "mean_absolute_difference_in_changes_between_members_as_percent_of_their_mean_size": null}, "RPBE against r²SCAN+rVV10": {"on_each_member's_sign": {"agree": 0, "disagree": 2}, "on_each_pair's_order": {"agree": 0, "disagree": 0, "too_close_to_tell": 1}, "mean_difference": 1.42, "mean_absolute_difference_as_percent_of_the_mean_size": 124.7, "mean_absolute_difference_in_changes_between_members_as_percent_of_their_mean_size": null}}}, {"quantity": "the reaction energy, in eV", "methods_and_checks": ["Plane-wave PAW DFT on slabs in the DFT code, with no zero-point terms. A learned potential proposed the structures, r²SCAN+rVV10 converged them, and any other method is a single point on those. This sort of step missed our check against measurements. Against 4 measured apparent activation energies, of silanes with silica's OH and of water with Al–CH₃, with zero-point terms added, r²SCAN+rVV10 was off by 0.27 eV on average (31% of their mean size), and too low in 2. On the same structures the error was 0.26 eV (30%) in HSE06-D3(BJ), 0.28 eV (33%) in rev-vdW-DF2, 0.48 eV (56%) in RPBE. Of 5 differences over 0.3 eV between those cases, r²SCAN+rVV10 had the right sign in 3, and was off by 0.45 eV (55%) on average. One reference was measured in supercritical CO₂, and one is our slope through two measured rates. No barrier of a metal precursor, or on a nitride, was checked. As a rough test of energies, one molecule's ligand exchanges in r²SCAN+rVV10 released this share of a whole cycle's measured heat, which includes the film's condensation: 72% for Al₂O₃. RPBE has no dispersion term, so can put a state that dispersion binds, as it does a large adsorbed molecule, far too high. The methods' agreement is therefore also counted without it."], "members": [{"member": "Zr(NMe₂)₄", "note": "In RPBE another of its products lies lower.", "r²SCAN+rVV10": -1.9, "HSE06-D3(BJ)": -1.94, "rev-vdW-DF2": -1.72, "RPBE": -0.79, "ωB97M-V": -1.94}, {"member": "ZrCp(NMe₂)₃", "note": "Its own record lists a doubt. In RPBE another of its products lies lower. Its barrier is out of a deeper well, in which a bond has already changed.", "r²SCAN+rVV10": -1.83, "HSE06-D3(BJ)": -1.93, "rev-vdW-DF2": -1.69, "RPBE": -0.89, "ωB97M-V": -1.87}], "agreement": {"margin": 0.03, "all methods but RPBE": {"on_each_member's_sign": {"agree": 2, "disagree": 0}, "on_each_pair's_order": {"agree": 0, "disagree": 0, "too_close_to_tell": 1}}, "all methods": {"on_each_member's_sign": {"agree": 2, "disagree": 0}, "on_each_pair's_order": {"agree": 0, "disagree": 1}}, "HSE06-D3(BJ) against r²SCAN+rVV10": {"on_each_member's_sign": {"agree": 2, "disagree": 0}, "on_each_pair's_order": {"agree": 0, "disagree": 0, "too_close_to_tell": 1}, "mean_difference": -0.07, "mean_absolute_difference_as_percent_of_the_mean_size": 3.8, "mean_absolute_difference_in_changes_between_members_as_percent_of_their_mean_size": 85.7}, "rev-vdW-DF2 against r²SCAN+rVV10": {"on_each_member's_sign": {"agree": 2, "disagree": 0}, "on_each_pair's_order": {"agree": 0, "disagree": 0, "too_close_to_tell": 1}, "mean_difference": 0.16, "mean_absolute_difference_as_percent_of_the_mean_size": 8.6, "mean_absolute_difference_in_changes_between_members_as_percent_of_their_mean_size": 57.1}, "ωB97M-V against r²SCAN+rVV10": {"on_each_member's_sign": {"agree": 2, "disagree": 0}, "on_each_pair's_order": {"agree": 1, "disagree": 0}, "mean_difference": -0.04, "mean_absolute_difference_as_percent_of_the_mean_size": 2.1, "mean_absolute_difference_in_changes_between_members_as_percent_of_their_mean_size": 0.0}, "RPBE against r²SCAN+rVV10": {"on_each_member's_sign": {"agree": 2, "disagree": 0}, "on_each_pair's_order": {"agree": 0, "disagree": 1}, "mean_difference": 1.02, "mean_absolute_difference_as_percent_of_the_mean_size": 55.0, "mean_absolute_difference_in_changes_between_members_as_percent_of_their_mean_size": 242.9}}}]}